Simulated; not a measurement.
{"formula": "GaAlAs2", "space_group": "P-4m2", "property": "a dopant's or impurity's charge states, levels and formation energy", "of": {"defect": "F on As's site"}, "series": ["Guests on As's site in GaAlAs2 (P-4m2)", "F on As's site in different crystals"], "results": {"r²SCAN": {"method": {"name": "r²SCAN supercell at one k-point, searched from several starting structures in PBEsol, corrected for its size, and set against HSE06's band edges, with the energies of the states that are stable or nearly so from a larger supercell of 96 atoms at four k-points", "program": "VASP 6.6.1 for the supercells and the alignment of the band edges, and our DFT code for the host's permittivities, gap in HSE06 and competing phases, with our own scripts for the search, the relaxations and the size correction", "known_error": "As it's run here, against 16 measured levels of s and p elements on a site (12 in Si or Ge), this method was 0.09 eV off on average, or 7% of the gap (34% at worst), where guessing mid-gap is 31% off. That passed our mark. It gave no value for 2 more. The tests of the method as it's run here weren't blind: the calculation, and our rules for which values count, were refined after results on those cases had been seen, though nothing was fitted to them. Formation energies were checked only for 8 interstitial 3d metals in Si, and were 0.43 eV (16%) from measured ones on average, and mostly too low.", "formation_energies": "They are VASP's, all raised by 0.04 eV, which is our DFT code's difference from it on single points at a charge of 0, each with its own elements. That is because VASP's PAW files here are lighter."}, "values": {"host_band_gap_in_HSE06_eV": 1.85, "stable_charges": [2, 0, -2], "further_charges_may_be_stable": true, "transition_levels": [{"charges": "+2/0", "above_valence_band_eV": 0.66, "below_conduction_band_eV": 1.18}, {"charges": "0/-2", "above_valence_band_eV": 1.48, "below_conduction_band_eV": 0.36}], "formation_energy_with_fermi_level_at_valence_band_top_eV": {"+2": 1.35, "+1": 2.14, "0": 2.68, "-1": 4.25, "-2": 5.65}, "formation_energy_with_fermi_level_in_mid_gap_eV": 2.68, "growth_for_these_energies": {"favours_the_defect": "most", "chemical_potentials_from_elements_at_0_K_eV": {"F": -5.05, "As": -0.9}, "in_equilibrium_with": ["elemental Ga", "solid GaAs from the Materials Project", "solid AlAs from the Materials Project", "solid AlF₃ from the Materials Project"]}, "capture_of_a_carrier": {"check_of_the_relaxation_energy": {"method": "r²SCAN in VASP, on its own structures, corrected for each cell's size", "in_the_first_supercell_at_one_k_point_eV": 0.35, "in_96_atoms_with_four_k_points_eV": 0.35}, "charge_before": 2, "captures": "electron", "zero_phonon_line_eV": 1.06, "relaxation_energy_eV": 0.35, "mean_phonon_energy_meV": 18, "huang_rhys_factor": 19.3, "classical_barrier_to_nonradiative_capture_eV": 0.37, "emission_peak_if_radiative_eV": 0.72, "emission_width_at_300_K_eV": 0.32}}, "bader_charges": {"method": "Bader's partition of r²SCAN's density in our DFT code, on VASP's structures and spins, in units of e. They are usually much smaller than formal charges.", "by_the_cell's_charge": {"+2": {"guest": -0.97, "atom_that_it_replaces": -1.44, "nearest_neighbours": [{"element": "Al", "count": 2, "mean_charge": 2.21, "in_the_perfect_crystal": 2.11}]}, "0": {"guest": -1.0, "atom_that_it_replaces": -1.44, "nearest_neighbours": [{"element": "Al", "count": 2, "mean_charge": 2.2, "in_the_perfect_crystal": 2.11}]}, "−2": {"guest": -1.0, "atom_that_it_replaces": -1.44, "nearest_neighbours": [{"element": "Al", "count": 2, "mean_charge": 2.1, "in_the_perfect_crystal": 2.11}]}}}, "second_code": {"method": "Our DFT code repeated the stable states in r²SCAN as single points on VASP's structures and spins, with its own PAW files and its own energies of the elements. It then searched each for a lower electronic state, with the spin free and the atoms held. The structures, the band edges, any change in a larger supercell and any hydrogen-like estimate are taken from the first calculation, so those aren't checked.", "levels_above_valence_band": {"(+2/0)": {"VASP_eV": 0.66, "dft_eV": 0.68, "difference_as_percent_of_the_gap": 0.7}, "(0/−2)": {"VASP_eV": 1.48, "dft_eV": 1.48, "difference_as_percent_of_the_gap": -0.1}}, "formation_energy_from_the_elements_in_mid_gap": {"VASP_eV": -1.5, "dft_eV": -1.47, "difference_as_percent": 2.5}, "search_by_charge": {"+2": "It found no state more than 0.05 eV lower.", "0": "It found no state more than 0.05 eV lower.", "−2": "It found no state more than 0.05 eV lower."}}, "g0w0": {"method": "Our DFT code ran G₀W₀ from r²SCAN, without spin–orbit coupling, on the host's own cell, with a k-mesh of 4×4×3, and on the defect's closed shells, with the supercell's 48 sites and one k-point. A closed shell's quasiparticle gives the level with the atoms held, and our own code corrects that for the cell's size, taking its charge as a point. VASP's energy of the relaxation that follows is added where an electron leaves, and subtracted where one arrives. A level that takes several electrons at once is the mean of its steps. These levels weren't converged in the cell's size or checked against measurements, and a d or f level can depend strongly on the functional from which G₀W₀ starts.", "host's_gap_eV": 2.04, "levels": {"(0/−2)": {"r²SCAN's_level_as_percent_of_HSE06's_gap": 80, "G₀W₀'s_level_above_its_valence_band_eV": 1.64, "as_percent_of_its_gap": 80, "steps": [{"from_charge": 0, "to_charge": -1, "G₀W₀'s_level_with_the_atoms_held_eV": 2.17, "r²SCAN's_relaxation_energy_eV": 0.32, "change_in_a_larger_supercell_eV": -0.11}, {"from_charge": -2, "to_charge": -1, "G₀W₀'s_level_with_the_atoms_held_eV": 1.43, "r²SCAN's_relaxation_energy_eV": 0.24, "change_in_a_larger_supercell_eV": -0.14}]}}}}, "HSE06": {"method": {"name": "HSE06 supercell at one k-point, with the atoms relaxed from where r²SCAN left them after a search in PBEsol, and corrected for its size, with r²SCAN's changes of energy in a larger supercell of 96 atoms at four k-points", "program": "Our DFT code, after the semilocal runs in VASP 6.6.1, with our own scripts for the search, the relaxations and the size correction", "known_error": "As it's run here, against 18 measured levels of s and p elements on a site (13 in Si or Ge), this method was 0.08 eV off on average, or 9% of the gap (36% at worst), and mostly too high, where guessing mid-gap is 32% off. That passed our mark. The tests of the method as it's run here weren't blind: the calculation, and our rules for which values count, were refined after results on those cases had been seen, though nothing was fitted to them."}, "values": {"host_band_gap_eV": 1.85, "stable_charges": [2, 0, -2], "transition_levels": [{"charges": "+2/0", "above_valence_band_eV": 0.72, "below_conduction_band_eV": 1.12}, {"charges": "0/-2", "above_valence_band_eV": 1.52, "below_conduction_band_eV": 0.33}]}}, "DD-RSH-CAM": {"method": {"name": "DD-RSH-CAM supercell at one k-point, with the atoms relaxed from where r²SCAN left them after a search in PBEsol, and corrected for its size, with r²SCAN's changes of energy in a larger supercell of 96 atoms at four k-points", "program": "Our DFT code, after the semilocal runs in VASP 6.6.1, with our own scripts for the search, the relaxations and the size correction", "known_error": "As it's run here, against 16 measured levels of s and p elements on a site (13 in Si or Ge), this method was 0.10 eV off on average, or 10% of the gap (42% at worst), and mostly too high, where guessing mid-gap is 31% off. That passed our mark. It gave no value for 2 more. The tests of the method as it's run here weren't blind: the calculation, and our rules for which values count, were refined after results on those cases had been seen, though nothing was fitted to them."}, "values": {"host_band_gap_eV": 2.01, "stable_charges": [2, 0, -2], "transition_levels": [{"charges": "+2/0", "above_valence_band_eV": 0.7, "below_conduction_band_eV": 1.32}, {"charges": "0/-2", "above_valence_band_eV": 1.6, "below_conduction_band_eV": 0.42}]}}}, "agreement": "The functionals r²SCAN, HSE06 and DD-RSH-CAM agree that this defect can turn positive (a donor level) or negative (an acceptor level), and that it is stable at a charge of +2, 0 and −2. A level counts here however deep it is, and needn't dope the crystal. Further charges may be stable in r²SCAN. Of the levels that can be compared, (+2/0) differs most: r²SCAN, HSE06 and DD-RSH-CAM put it 36%, 39% and 35% of the way up their gaps, and differ by 4% of the gap. These results aren't independent: the hybrids start from r²SCAN's structures and spins, or from each other's, and try no other charge, and r²SCAN takes HSE06's band edges.", "formation_energy_from_the_elements_in_mid_gap": {"about": "The guest comes from its element at 0 K, and any atom that it replaces returns to its own, so no compound limits their chemical potentials. The Fermi level is in the middle of HSE06's gap, and each method has its own lowest charge there. The elements have r²SCAN's structures and magnetic orders in each method, but for weak moments and moves worth under 0.05 eV, and any change that r²SCAN found in a larger supercell is added in each. Unless it's noted otherwise, the r²SCAN and rev-vdW-DF2 values are VASP's, shifted by our DFT code's difference from it on single points in r²SCAN. The HSE06 value comes from the same code and supercells as its levels, with no dispersion forces. The rev-vdW-DF2 value comes from single points in VASP on r²SCAN's structures and spins, at each charge within 0.5 eV of the lowest in r²SCAN. HSE06's and rev-vdW-DF2's formation energies haven't been checked against measurements.", "r²SCAN": {"program": "VASP, shifted towards our DFT code", "charge": 0, "energy_eV": -1.47}, "HSE06": {"program": "our DFT code", "charge": 0, "energy_eV": -1.31, "by_charge_with_fermi_level_at_valence_band_top_eV": {"+2": -2.75, "0": -1.31, "−2": 1.74}}, "rev-vdW-DF2": {"program": "VASP, shifted towards our DFT code", "charge": 0, "energy_eV": -1.86}, "agreement": {"on_the_sign": "they agree", "spread_eV": 0.55, "spread_as_percent_of_the_mean_size": 36}}, "explaining_quantities": {"about": "These are for the first supercell, and the charges that came out stable, except those whose energy is only an estimate. Each functional relaxes from the last one's structure, and stops once it's predicted to gain under 8 meV more (16 in r²SCAN, after its first step), so distances may be a few hundredths of an Å off its own minimum, or still the last one's. One k-point can split bonds that should be equal, by as much as 6% for a soft centre in a narrow gap, and so a splitting of that size doesn't show a real distortion. A guest's move off its site may be false too. Orbitals are Kohn–Sham ones at the supercell's one k-point, which misses the band edges, and count from that functional's own valence-band top with no correction for the cell's charge, so they aren't transition levels. The nearest atoms needn't all be bonded.", "host_band_edges_on_r²SCAN's_structure_with_the_mean_potentials_aligned": {"r²SCAN": {"valence_band_top_eV": 0.0, "conduction_band_bottom_eV": 1.45}, "HSE06": {"valence_band_top_eV": -0.2, "conduction_band_bottom_eV": 1.65}}, "host_static_permittivity_in_r²SCAN_principal_values": [11.8, 11.8, 11.8], "r²SCAN": {"moments_and_shares": "within VASP's atomic spheres", "nearest_atoms_of_the_replaced_atom_Å": {"Al": [2.45, 2.45], "Ga": [2.46, 2.46]}, "by_charge": {"+2": {"nearest_atoms_Å": {"Al": [1.89, 1.91], "As": [3.4, 3.41]}, "guest_off_its_site_Å": 0.93, "largest_move_of_a_host_atom_Å": 0.56, "the_cell's_moment_μB": 0, "highest_filled_orbital": {"eV": -0.31, "percent_on_the_guest": 0}, "lowest_empty_orbital": {"eV": 1.27, "percent_on_the_guest": 2}}, "0": {"nearest_atoms_Å": {"Al": [1.87, 1.87], "Ga": [3.17, 3.23]}, "guest_off_its_site_Å": 1.29, "largest_move_of_a_host_atom_Å": 0.51, "the_cell's_moment_μB": 0, "highest_filled_orbital": {"eV": -0.19, "percent_on_the_guest": 2}, "lowest_empty_orbital": {"eV": 1.61, "percent_on_the_guest": 0}}, "-2": {"nearest_atoms_Å": {"Al": [1.77, 1.88], "Ga": [3.09], "As": [3.1]}, "guest_off_its_site_Å": 1.39, "largest_move_of_a_host_atom_Å": 1.03, "the_cell's_moment_μB": 0, "highest_filled_orbital": {"eV": 0.8, "percent_on_the_guest": 1}, "lowest_empty_orbital": {"eV": 2.06, "percent_on_the_guest": 1}}}}, "HSE06": {"moments_and_shares": "Hirshfeld's and Voronoi's, in our DFT code", "nearest_atoms_of_the_replaced_atom_Å": {"Al": [2.45, 2.45], "Ga": [2.46, 2.46]}, "by_charge": {"+2": {"nearest_atoms_Å": {"Al": [1.89, 1.91], "As": [3.4, 3.41]}, "guest_off_its_site_Å": 0.94, "largest_move_of_a_host_atom_Å": 0.6, "the_cell's_moment_μB": 0, "highest_filled_orbital": {"eV": -0.35, "percent_on_the_guest": 0}, "lowest_empty_orbital": {"eV": 1.72, "percent_on_the_guest": 8}}, "0": {"nearest_atoms_Å": {"Al": [1.87, 1.87], "Ga": [3.18, 3.22]}, "guest_off_its_site_Å": 1.3, "largest_move_of_a_host_atom_Å": 0.51, "the_cell's_moment_μB": 0, "highest_filled_orbital": {"eV": -0.23, "percent_on_the_guest": 3}, "lowest_empty_orbital": {"eV": 2.01, "percent_on_the_guest": 2}}, "-2": {"nearest_atoms_Å": {"Al": [1.77, 1.88], "As": [3.1], "Ga": [3.1]}, "guest_off_its_site_Å": 1.39, "largest_move_of_a_host_atom_Å": 1.05, "the_cell's_moment_μB": 0, "highest_filled_orbital": {"eV": 0.79, "percent_on_the_guest": 2}, "lowest_empty_orbital": {"eV": 2.41, "percent_on_the_guest": 2}}}}, "DD-RSH-CAM": {"moments_and_shares": "Hirshfeld's and Voronoi's, in our DFT code", "nearest_atoms_of_the_replaced_atom_Å": {"Al": [2.45, 2.45], "Ga": [2.46, 2.46]}, "by_charge": {"+2": {"nearest_atoms_Å": {"Al": [1.88, 1.9], "As": [3.39, 3.41]}, "guest_off_its_site_Å": 0.93, "largest_move_of_a_host_atom_Å": 0.58, "the_cell's_moment_μB": 0, "highest_filled_orbital": {"eV": -0.34, "percent_on_the_guest": 0}, "lowest_empty_orbital": {"eV": 1.75, "percent_on_the_guest": 8}}, "0": {"nearest_atoms_Å": {"Al": [1.85, 1.86], "Ga": [3.17, 3.21]}, "guest_off_its_site_Å": 1.3, "largest_move_of_a_host_atom_Å": 0.51, "the_cell's_moment_μB": 0, "highest_filled_orbital": {"eV": -0.22, "percent_on_the_guest": 3}, "lowest_empty_orbital": {"eV": 2.18, "percent_on_the_guest": 2}}, "-2": {"nearest_atoms_Å": {"Al": [1.75, 1.86], "As": [3.09], "Ga": [3.1]}, "guest_off_its_site_Å": 1.39, "largest_move_of_a_host_atom_Å": 1.05, "the_cell's_moment_μB": 0, "highest_filled_orbital": {"eV": 0.84, "percent_on_the_guest": 2}, "lowest_empty_orbital": {"eV": 2.51, "percent_on_the_guest": 2}}}}}, "structure": {"host": {"relaxed_in": "r²SCAN", "relaxed_by": "our DFT code", "cell": {"a": 4.014, "c": 5.669}, "sites": [["Ga", "1a", 0, 0, 0], ["Al", "1c", 0.5, 0.5, 0.5], ["As", "2g", 0, 0.5, 0.2507]], "starting_structure": "an ordered model of a disordered alloy, made by putting other elements into a structure from the Materials Project or the Crystallography Open Database and relaxing it with the learned potential PET-OMat"}, "defect_in_r²SCAN": {"supercell_vectors_Å": [[-4.014, -8.028, -5.669], [4.014, -8.028, 5.669], [-8.028, 4.014, 5.669]], "the_16_nearest_atoms_from_the_guest_by_charge_Å": {"+2": [["Al", 1.8, -0.01, 0.58], ["Al", -1.81, -0.01, 0.6], ["As", 1.97, 2.03, 1.89], ["As", -1.97, -2.04, 1.9], ["As", 1.96, -2.05, 1.89], ["As", -1.98, 2.01, 1.93], ["Ga", 0.01, 2.42, -2.7], ["Ga", 0.0, -2.46, -2.71], ["As", -3.79, -0.03, -0.93], ["As", 3.81, -0.02, -0.92], ["Ga", 0.0, 2.02, 3.37], ["Ga", 0.0, -2.05, 3.36], ["As", 0.01, 4.02, -0.92], ["As", -0.04, -4.06, -0.93], ["Al", 2.01, -4.0, 0.42], ["Al", -2.0, 4.0, 0.51]], "0": [["Al", 1.85, -0.01, 0.31], ["Al", -1.85, -0.01, 0.32], ["Ga", 0.02, 1.48, -2.81], ["Ga", -0.01, -1.58, -2.81], ["As", 2.0, 2.05, 1.58], ["As", -2.01, 2.03, 1.62], ["As", -2.0, -2.06, 1.6], ["As", 2.01, -2.09, 1.57], ["Ga", 0.0, 2.02, 3.03], ["Ga", 0.02, -2.06, 3.01], ["As", 0.05, 3.73, -1.35], ["As", -3.81, -0.03, -1.26], ["As", 3.82, -0.02, -1.24], ["As", -0.02, -3.8, -1.34], ["As", 0.01, -0.03, 4.4], ["Al", -1.91, 3.96, 0.12]], "-2": [["Al", -1.73, 0.03, 0.39], ["Al", 1.76, 0.03, -0.67], ["Ga", 0.79, -1.81, -2.38], ["As", -1.62, 2.12, 1.58], ["As", -1.67, -2.06, 1.61], ["Ga", 0.82, 1.85, -2.39], ["As", 2.33, -1.88, 1.31], ["As", 2.32, 1.93, 1.31], ["Ga", 0.46, -1.98, 2.89], ["Ga", 0.47, 2.06, 2.89], ["As", -3.5, 0.01, -1.3], ["As", 0.42, -4.08, -1.29], ["Al", -1.59, -4.01, 0.1], ["As", 0.45, 0.05, 4.32], ["Al", -1.53, 4.07, 0.08], ["As", 0.47, 4.12, -1.32]]}}}, "notes": {"on all the methods": ["Charges from +2 to −2 were calculated, in a supercell of 48 atoms whose images lie 10.6 Å apart. There, at one mean-value k-point, away from Γ, VASP relaxed 83 defect structures with PBEsol, and then, with r²SCAN, the best at each charge that the defect held. A relaxation stops, often at its first step in the second functional, once it is predicted to gain under 4 meV more in the first or 8 meV in the second (16 after its first step), and that gain is counted. One that runs out of steps may have up to 50 meV left. The size correction (after Kumagai and Oba) uses a static permittivity of 11.8. Of the structures in PBEsol, 60 began from random distortions, at charges of +2, +1, 0, −1 and −2. Where PBEsol left other forms near the best there, the lowest few were relaxed in r²SCAN too. Last, two in PBEsol began from the best structure of a nearby charge. That stage found no clearly lower state that is counted. Since the first supercell's size can decide between close structures, one more of them, at a charge of +1, was relaxed in r²SCAN in a larger one too. No clearly lower state came of that.", "Only the nearest neighbours are listed, so longer bonds may be left out.", "Every value leaves out spin–orbit coupling, which in r²SCAN narrows the host's gap by 0.10 eV (7%).", "The host was relaxed with its symmetry kept. On a coarser k-mesh that both codes took, VASP's gap with the supercell's PAW files differs from our DFT code's in HSE06 by −0.003 eV (−0.2%), and in DD-RSH-CAM by −0.003 eV (−0.2%).", "DD-RSH-CAM's share of exact exchange comes from the electronic permittivity in r²SCAN, and wasn't made self-consistent. Fitted to the screening in the random-phase approximation on r²SCAN's bands, its inverse range is 1.20 Å⁻¹.", "The search can still miss a lower structure. In 91 settled defects of a random sample, twelve further random starting structures at each charge that they held lowered the least energy at some Fermi level by over 0.1 eV in 11, in r²SCAN's first supercell. The median of those falls was 0.4 eV (17% of the gap), and the largest 1.9 eV. Counting unstable charges too, 27 of 424 states fell by over 0.1 eV. This record's values include no such further random structures.", "To scale any error here, 0.1 eV is 5.4% of this crystal's gap in HSE06. The tests and other runs of ours that the methods' notes cite mostly used earlier builds of the programs."], "on r²SCAN": ["Aligned by the mean electrostatic potential, HSE06's valence-band top lies 0.20 eV below r²SCAN's, and its conduction-band bottom 0.19 eV above r²SCAN's, whose gap is 1.45 eV with the supercell's settings. Unless it is said below, a deep level stays put while those edges move, so its depth changes by that edge's shift.", "With r²SCAN, VASP also relaxed the states that are stable or nearly so in a larger supercell, of 96 atoms whose images lie 13.9 Å apart, and corrected them likewise. That changed their energies by +0.12 eV at +2, +0.17 eV at +1, +0.15 eV at 0, +0.04 eV at −1 and −0.11 eV at −2. In that cell they and the perfect crystal were last relaxed with four k-points in place of one, which by itself changed their energies by up to 0.09 eV. The results include those changes, while the structures and the relaxation that follows a capture are the first cell's. Any other charge takes the change of the nearest one that was repeated. Counting from the valence-band top, the first cell alone gave (+2/0) at 0.65 eV; (0/−2) at 1.61 eV. A still larger cell might move (0/−2) and the formation energy by up to as much again, either way.", "The level (+2/0) takes more than one electron at once (negative U), and there the charge +1 lies 0.12 eV higher. The level (0/−2) takes more than one electron at once, but there the charge −1 lies 0.09 eV higher, so near that a negative U isn't shown.", "At a charge of +2, it has 2 Al at 1.90 Å, where As had 2 Al at 2.45 Å and 2 Ga at 2.46 Å (of which 2 Ga are now 3.63 to 3.66 Å away), and lies 0.9 Å off the site. At a charge of 0, it has 2 Al at 1.87 Å, where As had 2 Al at 2.45 Å and 2 Ga at 2.46 Å (of which 2 Ga are now 3.17 to 3.23 Å away), and lies 1.3 Å off the site. At a charge of −2, it has 2 Al at 1.77 to 1.88 Å, where As had 2 Al at 2.45 Å and 2 Ga at 2.46 Å (of which 2 Ga are now 3.09 to 3.14 Å away), and lies 1.4 Å off the site, and one Al atom has moved 1.0 Å towards the defect's site.", "These energies put the crystal 4 meV per atom above its competing phases of other formulas, which is within the functional's error, so it is taken as level with them, which narrows the chemical potentials' range or fixes them.", "At a charge of +2 the defect can capture an electron from the conduction-band bottom, which frees 1.06 eV. The atoms then move, by 4.7 amu^½ Å in mass-weighted distance, and give 0.35 eV to phonons, so the emission peaks at 0.72 eV. Of that relaxation, 0.02 eV is the correction for the cell's size, mostly for the ions' polarisation beyond it. The motion and its forces are only those within the cell. By the forces that set off that motion, the phonons' mean energy is 18 meV, and so the Huang–Rhys factor is 19. That makes the band 0.18 eV wide at half its height in the cold, and 0.32 eV at 300 K. The two states' parabolas cross 0.37 eV up, which is the classical barrier to capture without light. Any error in HSE06's gap passes into these energies. This capture is at the level (+2/+1), 0.79 eV above the valence-band top and 1.06 eV below the conduction-band bottom. That isn't among the levels above, since the state at a charge of +1 misses being stable by 0.12 eV where it comes nearest. In that state, with one unpaired electron and 56% of the atoms' spin on two Ga, it has 2 Al at 1.87 Å, where As had 2 Al at 2.45 Å and 2 Ga at 2.46 Å (of which 2 Ga are now 3.39 to 3.44 Å away), and lies 1.1 Å off the site. Stiff modes rule the phonons' mean energy, so the Huang–Rhys factor is a lower bound. In our tests of an earlier version of this method in GaN, emission peaks were 0.15 to 0.9 eV too low, or 4 to 26% of its gap.", "F₂ is taken as no richer than at 1000 K and 1 bar, and all else is at 0 K.", "The chemical potentials rest on energies at 0 K in r²SCAN, by our DFT code, of the elements, the host and any competing phases, each relaxed within its symmetry and searched for lower magnetic states in small cells. Those phases were picked from lists of known and predicted crystals by earlier calculations and learned potentials' estimates, so one may have been missed. Unmeasured cells that seem to be only the host with a little of the guest weren't counted."], "on HSE06": ["Our DFT code then relaxed the perfect cell and five of the defect's structures in HSE06, on the same lattice. The perfect cell's atoms hardly moved. The valence-band top and the gap of 1.85 eV are HSE06's by our DFT code for the crystal's own cell, whose atoms were relaxed likewise, but on a k-mesh and with its symmetry kept. That hardly changed the gap.", "At each structure's end our DFT code searched for a lower electronic state, with the net spin free. The atoms were held in that search, so it can miss a state that is lower only once they have moved. For the states that count it found none more than 0.03 eV lower.", "With r²SCAN, VASP also relaxed the states that are stable or nearly so in a larger supercell, of 96 atoms whose images lie 13.9 Å apart, and corrected them likewise. That changed their energies by +0.12 eV at +2, +0.17 eV at +1, +0.15 eV at 0, +0.04 eV at −1 and −0.11 eV at −2. In that cell they and the perfect crystal were last relaxed with four k-points in place of one, which by itself changed their energies by up to 0.09 eV. HSE06 wasn't run in that cell, and its energies at those charges are given the same changes. A still larger cell might move a level by up to as much again, either way. Any other charge takes the change of the nearest one that was repeated.", "As the Fermi level rises through the gap, the defect's charge goes from +2 to 0, then −2. (+2/0) lies 0.72 eV above the valence-band top and 1.12 eV below the conduction-band bottom. It takes more than one electron at once (negative U), and there the charge +1 lies 0.19 eV higher. (0/−2) lies 1.52 eV above the valence-band top and 0.33 eV below the conduction-band bottom. It takes more than one electron at once (negative U), and there the charge −1 lies 0.13 eV higher.", "Counting from the valence-band top, the study from r²SCAN's energies, in the same gap, has (+2/0) at 0.66 eV; (0/−2) at 1.48 eV.", "At a charge of +2, it has 2 Al at 1.90 Å, where As had 2 Al at 2.45 Å and 2 Ga at 2.46 Å (of which 2 Ga are now 3.66 to 3.70 Å away), and lies 0.9 Å off the site. At a charge of 0, it has 2 Al at 1.87 Å, where As had 2 Al at 2.45 Å and 2 Ga at 2.46 Å (of which 2 Ga are now 3.18 to 3.22 Å away), and lies 1.3 Å off the site. At a charge of −2, it has 2 Al at 1.77 to 1.88 Å, where As had 2 Al at 2.45 Å and 2 Ga at 2.46 Å (of which 2 Ga are now 3.10 to 3.15 Å away), and lies 1.4 Å off the site, and one Al atom has moved 1.1 Å towards the defect's site.", "The defect's own relaxation in HSE06 gained 0.00 eV at +2, 0.00 eV at +1, 0.01 eV at 0, 0.01 eV at −1 and 0.02 eV at −2.", "The following capture's numbers are only for information, and aren't settled, since one of its two states isn't counted as stable. At a charge of +2 the defect can capture an electron from the conduction-band bottom, which frees 0.93 eV. The atoms then move, by 4.9 amu^½ Å in mass-weighted distance, and give 0.34 eV to phonons, so the emission peaks at 0.59 eV. Of that relaxation, 0.02 eV is the correction for the cell's size, mostly for the ions' polarisation beyond it. The motion and its forces are only those within the cell. By the forces that set off that motion, the phonons' mean energy is 17 meV, and so the Huang–Rhys factor is 20. That makes the band 0.18 eV wide at half its height in the cold, and 0.32 eV at 300 K. The two states' parabolas cross 0.26 eV up, which is the classical barrier to capture without light. Any error in HSE06's gap passes into these energies. This capture is at the level (+2/+1), 0.91 eV above the valence-band top and 0.93 eV below the conduction-band bottom. That isn't among the levels above, since the state at a charge of +1 misses being stable by 0.19 eV where it comes nearest. In that state, with one unpaired electron and 47% of the atoms' spin on two Ga, it has 2 Al at 1.87 Å, where As had 2 Al at 2.45 Å and 2 Ga at 2.46 Å (of which 2 Ga are now 3.41 to 3.46 Å away), and lies 1.1 Å off the site."], "on DD-RSH-CAM": ["Our DFT code then relaxed the perfect cell and five of the defect's structures in DD-RSH-CAM, on the same lattice. The perfect cell's atoms moved by up to 0.01 Å, which gained 0.01 eV, and the defect's structures were given the same moves beforehand. The valence-band top and the gap of 2.01 eV are DD-RSH-CAM's by our DFT code for the crystal's own cell, whose atoms were relaxed likewise, but on a k-mesh and with its symmetry kept. That narrowed the gap by 0.01 eV. DD-RSH-CAM's share of exact exchange falls from 100% at short range to 10% at long range, which is the inverse of the crystal's electronic permittivity, and is half way between at 0.4 Å.", "At each structure's end our DFT code searched for a lower electronic state, with the net spin free. The atoms were held in that search, so it can miss a state that is lower only once they have moved. For the states that count it found none more than 0.03 eV lower.", "With r²SCAN, VASP also relaxed the states that are stable or nearly so in a larger supercell, of 96 atoms whose images lie 13.9 Å apart, and corrected them likewise. That changed their energies by +0.12 eV at +2, +0.17 eV at +1, +0.15 eV at 0, +0.04 eV at −1 and −0.11 eV at −2. In that cell they and the perfect crystal were last relaxed with four k-points in place of one, which by itself changed their energies by up to 0.09 eV. DD-RSH-CAM wasn't run in that cell, and its energies at those charges are given the same changes. A still larger cell might move a level by up to as much again, either way. Any other charge takes the change of the nearest one that was repeated.", "As the Fermi level rises through the gap, the defect's charge goes from +2 to 0, then −2. (+2/0) lies 0.70 eV above the valence-band top and 1.32 eV below the conduction-band bottom. It takes more than one electron at once (negative U), and there the charge +1 lies 0.19 eV higher. (0/−2) lies 1.60 eV above the valence-band top and 0.42 eV below the conduction-band bottom. It takes more than one electron at once (negative U), and there the charge −1 lies 0.10 eV higher.", "Counting from the valence-band top, the study from r²SCAN's energies, in HSE06's gap of 1.8 eV, has (+2/0) at 0.66 eV; (0/−2) at 1.48 eV. That puts (+2/0) 1.18 eV and (0/−2) 0.36 eV below HSE06's conduction-band bottom.", "At a charge of +2, it has 2 Al at 1.89 Å, where As had 2 Al at 2.45 Å and 2 Ga at 2.46 Å (of which 2 Ga are now 3.62 to 3.67 Å away), and lies 0.9 Å off the site. At a charge of 0, it has 2 Al at 1.85 Å, where As had 2 Al at 2.45 Å and 2 Ga at 2.46 Å (of which 2 Ga are now 3.17 to 3.21 Å away), and lies 1.3 Å off the site. At a charge of −2, it has 2 Al at 1.75 to 1.86 Å, where As had 2 Al at 2.45 Å and 2 Ga at 2.46 Å (of which 2 Ga are now 3.10 to 3.14 Å away), and lies 1.4 Å off the site, and one Al atom has moved 1.1 Å towards the defect's site.", "The defect's own relaxation in DD-RSH-CAM gained 0.02 eV at +2, 0.01 eV at +1, 0.03 eV at 0, 0.03 eV at −1 and 0.04 eV at −2.", "The following capture's numbers are only for information, and aren't settled, since one of its two states isn't counted as stable. At a charge of +2 the defect can capture an electron from the conduction-band bottom, which frees 1.13 eV. The atoms then move, by 4.9 amu^½ Å in mass-weighted distance, and give 0.35 eV to phonons, so the emission peaks at 0.78 eV. Of that relaxation, 0.02 eV is the correction for the cell's size, mostly for the ions' polarisation beyond it. The motion and its forces are only those within the cell. By the forces that set off that motion, the phonons' mean energy is 21 meV, and so the Huang–Rhys factor is 17. That makes the band 0.20 eV wide at half its height in the cold, and 0.33 eV at 300 K. The two states' parabolas cross 0.43 eV up, which is the classical barrier to capture without light. Any error in DD-RSH-CAM's gap passes into these energies. This capture is at the level (+2/+1), 0.88 eV above the valence-band top and 1.13 eV below the conduction-band bottom. That isn't among the levels above, since the state at a charge of +1 misses being stable by 0.19 eV where it comes nearest. In that state, with one unpaired electron and 46% of the atoms' spin on two Ga, it has 2 Al at 1.86 Å, where As had 2 Al at 2.45 Å and 2 Ga at 2.46 Å (of which 2 Ga are now 3.39 to 3.43 Å away), and lies 1.1 Å off the site."]}, "run_times": ["HSE06 single point, with a search for lower states, in our DFT code, 2 runs (48 atoms): 338 to 407 s each on 8 vCPUs (Intel Xeon).", "HSE06 relaxation, with a search for lower states, in our DFT code, 6 runs (48 atoms): 196 to 1,216 s each on 8 vCPUs (AMD EPYC, Intel Xeon).", "HSE06 band edges of the host in our DFT code, 2 runs (4 atoms): 8 s each on 16 vCPUs (AMD EPYC).", "HSE06 relaxation of the host's own cell in our DFT code (4 atoms): 9 s on 8 vCPUs (AMD EPYC).", "DD-RSH-CAM single point, with a search for lower states, in our DFT code, 2 runs (48 atoms): 420 to 642 s each on 8 vCPUs (AMD EPYC).", "DD-RSH-CAM relaxation, with a search for lower states, in our DFT code, 6 runs (48 atoms): 477 to 1,908 s each on 8 vCPUs (AMD EPYC, Intel Xeon).", "DD-RSH-CAM band edges of the host in our DFT code, 2 runs (4 atoms): 10 s each on 16 vCPUs (AMD EPYC).", "DD-RSH-CAM relaxation of the host's own cell in our DFT code (4 atoms): 11 s on 8 vCPUs (AMD EPYC).", "HSE06 single point of a reference in our DFT code, 2 runs (2 atoms): 5 to 57 s each on 8 vCPUs (AMD EPYC).", "r²SCAN single point, with a search for lower states, in our DFT code, 4 runs (48 atoms): 45 to 62 s each on 8 vCPUs (AMD EPYC, Intel Xeon).", "r²SCAN single point of a reference in our DFT code, 2 runs (2 atoms): 5 to 6 s each on 8 vCPUs (AMD EPYC).", "G₀W₀ of the host in our DFT code (4 atoms): 10 s on 16 vCPUs (AMD EPYC).", "G₀W₀ of a doped supercell in our DFT code, 2 runs (48 atoms): 117 to 120 s each on 16 vCPUs (Intel Xeon)."]}